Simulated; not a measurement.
{"formula": "SbNH3F6", "space_group": "C2/c", "property": "Bader charges", "method": {"name": "r²SCAN+rVV10, with Bader's analysis of the density", "program": "our DFT code", "known_error": "In our tests on over 100 crystals, our DFT code's and VASP's mean charges of an element differed by 0.01 e in the median, and by about 0.3 e at most, in perchlorates, where our DFT code's match a calculation with all the electrons."}, "notes": ["A Bader charge is not an oxidation state: in a salt it's usually smaller, and in an alloy it also counts how the atoms share the space.", "Our own script averages the atoms' charges, and gives any maximum of the density on a bond between two like atoms of a non-metal or metalloid to those atoms.", "The values leave out spin–orbit coupling.", "The remaining notes are on the crystal's structure and ground state.", "In a crystal of molecules, the gap in r²SCAN+rVV10 was typically 35 to 45% narrower than by G₀W₀ in our tests."], "structure": {"cell": {"a": 7.235, "b": 12.284, "c": 10.318, "beta": 91.67}, "sites": [["Sb", "4a", 0, 0, 0], ["Sb", "4e", 0, 0.345, 0.25], ["N", "8f", 0.0162, 0.337, 0.681], ["H", "8f", 0.0125, 0.2575, 0.6472], ["H", "8f", 0.0864, 0.3818, 0.8666], ["H", "8f", 0.1445, 0.3704, 0.6644], ["F", "8f", 0.0205, 0.116, 0.6212], ["F", "8f", 0.0845, 0.3393, 0.4258], ["F", "8f", 0.1051, 0.0941, 0.3781], ["F", "8f", 0.1658, 0.4588, 0.2131], ["F", "8f", 0.1848, 0.2438, 0.2056], ["F", "8f", 0.2394, 0.0517, 0.0497]], "relaxed_in": "r²SCAN+rVV10", "starting_structure": "a calculated one from the Materials Project"}, "values": {"mean_charges_e": {"Sb": 3.42, "N": -0.78, "H": 0.56, "F": -0.72}, "mean_basin_volumes_Å3": {"Sb": 8.1, "N": 10.9, "H": 2.1, "F": 14.7}}, "ground_state": {"method": "r²SCAN+rVV10", "program": "our DFT code", "energy_above_hull_meV_per_atom": 39, "magnetic_order": "none"}, "run_times": {"this_property": ["Our DFT code, r²SCAN+rVV10 single point with Bader charges (44 atoms, 81 k-points): 15 s on 16 vCPUs (AMD EPYC)."]}}